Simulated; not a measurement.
{"formula": "CaWO4", "space_group": "P2_1/c", "property": "electric field gradients and quadrupole couplings", "method": {"name": "r²SCAN", "program": "dft", "known_error": "In our tests on 74 crystals, 83 quadrupole couplings of various elements lay typically 10% from the measured ones, and within 25% four times in five, though small ones can be far off."}, "notes": ["The gradients are for atoms at rest. Vzz is the tensor's principal value of largest size. A coupling is the size of eQVzz/h, for the isotope's tabulated quadrupole moment Q (Stone, IAEA, INDC(NDS)-0833, 2021). A site's number counts its element's sites in the structure's order.", "Spin–orbit coupling is left out, which can move the gradients at and beside W. In our tests it moved some heavy elements' by next to nothing, and Bi's in Bi₂Se₃ by over half.", "We haven't compared a gradient at W with measurement, so the known error doesn't cover it.", "The remaining notes are on the crystal's structure and ground state.", "The gap in r²SCAN is typically 20 to 30% too narrow, by our tests."], "caution": "Some of these results are doubtful; see the notes after them.", "values": {"sites": {"Ca": {"Vzz_1e21_V_per_m2": 5.78, "asymmetry": 0.59, "isotope": "43Ca", "quadrupole_coupling_size_MHz": 5.7, "highest_NQR_line_MHz": 1.18}, "W": {"Vzz_1e21_V_per_m2": -56.8, "asymmetry": 0.28}, "O1": {"Vzz_1e21_V_per_m2": -2.24, "asymmetry": 0.57, "Vzz_axis": "towards a neighbouring W", "isotope": "17O", "quadrupole_coupling_size_MHz": 1.39, "highest_NQR_line_MHz": 0.395}, "O2": {"Vzz_1e21_V_per_m2": 4.34, "asymmetry": 0.81, "Vzz_axis": "at 19° to its shortest bond (to W)", "isotope": "17O", "quadrupole_coupling_size_MHz": 2.69, "highest_NQR_line_MHz": 0.733}}}, "structure": {"cell": {"a": 5.855, "b": 4.983, "c": 5.572, "beta": 108.23}, "sites": [["Ca", "2a", 0, 0, 0], ["W", "2d", 0.5, 0, 0.5], ["O", "4e", 0.1941, 0.1431, 0.4031], ["O", "4e", 0.3954, 0.7207, 0.6969]], "relaxed_in": "r²SCAN", "starting_structure": "a calculated one from the Alexandria database"}, "ground_state": {"method": "r²SCAN", "program": "dft", "energy_above_hull_meV_per_atom": 141, "magnetic_order": "none"}, "notes_on_the_results": {"notes": ["By Löwdin's projections, O1's p orbital along the axis of Vzz holds 1.67 electrons, and the two across it 1.62 each on average; O2's p orbital along the axis of Vzz holds 1.58 electrons, and the two across it 1.68 each on average. These counts move charge from anions to cations, so they compare only between sites with like neighbours, and to about 0.03 electron. In our tests an imbalance of under 0.2 electron followed the gradient poorly.", "Where the asymmetry is near 1, Vzz's sign and axis say little.", "The remaining notes are on the crystal's structure and ground state.", "The crystal lies 141 meV per atom above another structure of this formula, a measured one (COD 9009627) in space group I4_1/a."]}, "run_times": {"this_property": ["r²SCAN single point with electric field gradients (12 atoms, 252 k-points): 15 s on 4 vCPUs (AMD EPYC).", "r²SCAN single point (12 atoms, 252 k-points): 20 s on 4 vCPUs (AMD EPYC).", "Together these used 2.3 vCPU-minutes."]}}